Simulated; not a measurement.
{"formula": "SnBF4", "space_group": "P2_1/c", "property": "Mössbauer parameters", "of": {"nucleus": "119Sn"}, "method": {"name": "r²SCAN", "program": "dft", "known_error": "These runs use's own PAW data, which differ from the ground state's."}, "notes": ["The parameters are for atoms at rest. Velocities are for the γ ray of 23.87 keV. The splitting has the sign of eQVzz, for the excited level's tabulated quadrupole moment Q of −132 mb (Stone, IAEA, INDC(NDS)-0833, 2021).", "The isomer shift is against CaSnO₃ or SnO₂, from the density at the nucleus by a straight line that is fitted to the measured shifts of 27 sites. How well it ranks similar crystals hasn't been tested.", "Spin–orbit coupling is left out, which can move the gradients at and beside Sn. In our tests it moved some heavy elements' by next to nothing, and Bi's in Bi₂Se₃ by over half.", "The remaining notes are on the crystal's structure and ground state.", "The ground state's two gaps alone don't show whether spin–orbit coupling has inverted the bands."], "caution": "The crystal's structure or ground state is in some doubt; see the notes after the results.", "structure": {"cell": {"a": 6.702, "b": 5.687, "c": 8.822, "beta": 108.41}, "sites": [["Sn", "4e", -0.0014, 0.0643, 0.172], ["B", "4e", 0.3788, 0.52, 0.1507], ["F", "4e", 0.278, 0.1783, 0.5681], ["F", "4e", 0.2906, 0.7783, 0.5648], ["F", "4e", 0.3406, 0.526, 0.3015], ["F", "4e", 0.4066, 0.0133, 0.3229]], "relaxed_in": "r²SCAN", "starting_structure": "a calculated one from the Alexandria database"}, "values": {"sites": {"Sn": {"isomer_shift_mm_per_s": 3.27, "quadrupole_splitting_mm_per_s": -3.84, "Vzz_1e21_V_per_m2": 42.5, "asymmetry": 0.75, "Vzz_axis": "at 25° to its shortest bond (to F)"}}}, "ground_state": {"method": "r²SCAN", "program": "dft", "energy_above_hull_meV_per_atom": 78, "magnetic_order": "none"}, "notes_on_the_results": {"notes": ["By Löwdin's projections in the DFT code, Sn's valence shell holds 1.67 s and 1.62 p electrons, of which the p orbital along the axis of Vzz holds 0.24 electrons, and the two across it 0.69 each on average. These counts move charge from anions to cations, so they compare only between sites with like neighbours, and to about 0.03 electron. In our tests such counts followed large changes of a gradient, but not always those of about 10%. In a few test crystals an s electron was worth about +3.6 mm/s of shift, and a p electron −0.4.", "The remaining notes are on the crystal's structure and ground state.", "The crystal's relaxation moved far from the starting structure.", "The ground state's bands, in r²SCAN, touch or overlap only slightly, and that functional can close a real gap."]}, "run_times": {"this_property": ["r²SCAN single point with electric field gradients (24 atoms, 576 k-points): 2.0 min on 16 vCPUs (Intel Xeon).", "r²SCAN single point with electric field gradients on a coarser k-mesh as a check (24 atoms, 288 k-points): 3.0 min on 4 vCPUs (Intel Xeon).", "r²SCAN single point (24 atoms, 120 k-points): 16 s on 16 vCPUs (Intel Xeon).", "Together these used 48 vCPU-minutes."]}}